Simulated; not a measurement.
{"material": "amorphous SiO₂/largely crystalline HfO₂ with an oxide layer of 50% Ce and 50% Ti", "family": "dipole layers between amorphous silica and largely crystalline hafnia", "design": {"dopant": "Ti", "codopant": "Ce", "share": 50}, "added_cations_1e14_per_cm2": {"Ce": 3.63, "Ti": 3.63}, "method": "Learned potentials made this structure. NEP89 quenched the two films, and PET-MAD relaxed them, and then, with every mass set to 25 u, melted the middle of the stack at 5000 K, held it at 3200 K for 4.5 ps, cooled it to 1400 K in 9 ps and then to 100 K, and relaxed it. r²SCAN at 500 eV (PAW, Γ point, dipole correction) then relaxed it for up to 12 steps, towards 0.12 eV/Å. Atoms tagged 0 stayed where the potentials put them, and those tagged 2 moved as one body. The undoped stacks' and crystalline oxides' values were calculated beforehand in the DFT code, with the same PAW files. A threshold shift is the vacuum step of a blank, which is the same stack with a layer of HfO₂, less this stack's.", "check_against_measurements": "This method missed its check: for six elements, differences between mean shifts were 0.32 V off, where 0.25 was allowed and predicting no change gives 0.44. That supports a large change's direction, and not its size. The other quantities are unchecked. No measured shift was compared for Ce. Measured with Ti alone, in other stacks: about +0.25 V for 1 nm of its oxide (Maeng et al., Applied Physics Letters 96, 082905, 2010).", "limits": "There is no silicon channel, gate metal or fixed charge, and the layer was put at the interface by hand. The potentials have no explicit long-range electrostatics. PET-MAD's energies favour large dipoles more than r²SCAN's do, so it probably exaggerates differences between layers. The slab's free faces can set its gap. The melt's height is fixed by an assumed volume for each oxide, which the added thickness mostly repeats.", "note": "This is one small glass. Its step scatters from glass to glass by 0.6 to 1.2 V, depending on the layer, so only the mean of many is a prediction. A state's shares are as the DFT code divides it among the atoms, and another division would give other shares.", "zero_of_the_shifts": "The blank only adds HfO₂ to HfO₂, which should shift nothing, yet its vacuum step lies 0.26 ± 0.05 V from that of the stack with no layer, for an unknown cause. So the zero of these shifts is unsure by about that much, and those from the blank were mostly more negative than the measured ones.", "threshold_shift_of_all_cells_V": {"mean": -0.348, "standard_error": 0.055, "cells": 124, "mean_from_the_stack_with_no_layer": -0.085}, "r2SCAN": {"vacuum_step_hafnia_less_silica_eV": -0.885, "slab_gap_eV": 1.29, "highest_filled_state_shares": {"O": 0.95, "Si": 0.0, "Hf": 0.05, "Ce": 0.0, "Ti": 0.0}, "lowest_empty_state_shares": {"O": 0.03, "Si": 0.0, "Hf": 0.0, "Ce": 0.96, "Ti": 0.0}, "threshold_shift_V": -0.48, "largest_force_left_eV_per_angstrom": 0.111, "dopants": {"Ce": {"effective_coordination_number": 4.46, "oxygen_bond_angstrom": 2.212, "share_of_its_oxygens_on_Si": 0.56, "share_of_its_oxygens_on_Hf": 0.31}, "Ti": {"effective_coordination_number": 4.45, "oxygen_bond_angstrom": 1.879, "share_of_its_oxygens_on_Si": 0.12, "share_of_its_oxygens_on_Hf": 0.56}}, "Si_O_Si_bridges": 42, "oxygens_on_one_Si": 12, "O_O_bonds": 0}, "structure_from_the_learned_potentials": {"cell_angstrom": [10.5, 10.5, 29.0], "elements": "O O O O O Si Si O Si Si Si Si O O O O O O Si O O O Si O Si Si O Si Si O O O O O O Si O O O O Si O O O O Si Si Si O O O Si Si Si O O O O O O O Si O O O Si O O Si Si O O Hf O O O Hf Hf O O O O Hf O O Hf O O Hf O Hf O O O Hf O O O O O Hf Hf O O O O O O O Hf O O O O O O O Hf Hf Hf Hf O O O O O Hf O O Hf Hf O O Hf Hf O O Hf Hf O Hf Hf O O O O O O O Ce O O Ce O Ti O O Ce Ce Ti O O O O Ti O O Ti", "tags": "000111011101001011000011101100111010001100010100101011000010011110001111122112112121112111222211122221122222211211121122211122222212112112111221111111111111111111111111", "positions_angstrom": [[0.65, 7.372, 8.515], [7.923, 1.244, 8.743], [8.606, 9.774, 5.73], [7.256, 6.409, 10.974], [3.392, 9.655, 10.087], [6.327, 6.706, 9.712], [7.054, 9.508, 6.173], [5.538, 8.115, 10.006], [8.115, 2.819, 9.072], [4.944, 9.548, 10.595], [3.577, 5.791, 7.105], [5.278, 6.898, 15.892], [9.646, 9.429, 8.038], [1.666, 3.479, 5.178], [9.287, 7.811, 10.172], [0.365, 2.667, 7.276], [7.788, 1.388, 11.92], [2.072, 6.675, 10.906], [6.63, 6.561, 6.908], [2.725, 1.775, 6.8], [2.504, 6.864, 6.506], [7.392, 6.573, 8.353], [9.758, 8.7, 13.347], [2.038, 9.847, 15.155], [5.571, 3.994, 10.554], [6.426, 0.661, 8.481], [5.702, 0.286, 9.848], [10.159, 4.053, 10.968], [10.016, 9.482, 6.47], [9.395, 3.806, 5.406], [9.379, 3.053, 9.977], [9.519, 5.438, 11.567], [4.961, 5.314, 15.732], [0.58, 0.2, 6.287], [6.889, 3.407, 9.899], [1.262, 1.297, 7.29], [8.175, 3.65, 7.719], [7.003, 2.709, 5.479], [5.72, 4.144, 12.165], [2.825, 4.216, 11.093], [0.353, 3.848, 6.13], [1.536, 0.612, 8.718], [5.041, 6.431, 7.197], [2.232, 1.363, 10.994], [3.737, 4.37, 6.36], [2.008, 7.19, 12.471], [5.783, 1.675, 5.788], [3.136, 2.977, 5.794], [4.555, 2.691, 10.358], [4.432, 2.27, 5.061], [8.583, 7.837, 12.615], [7.929, 3.869, 6.132], [2.19, 5.312, 10.026], [2.023, 10.498, 10.101], [6.676, 9.743, 7.746], [6.801, 7.912, 6.003], [5.627, 1.62, 7.423], [6.175, 0.134, 5.347], [5.131, 9.98, 12.167], [0.434, 5.36, 6.746], [0.163, 8.031, 6.053], [10.353, 8.577, 9.264], [0.777, 9.446, 10.317], [5.278, 5.429, 9.812], [2.575, 5.991, 13.421], [0.928, 6.899, 6.959], [2.892, 5.455, 8.537], [7.207, 5.324, 6.021], [3.206, 2.632, 11.307], [8.745, 6.849, 11.35], [0.747, 4.613, 9.888], [5.459, 2.941, 14.626], [10.398, 2.428, 18.488], [1.68, 0.116, 21.926], [10.424, 8.222, 23.936], [3.99, 7.788, 16.395], [6.912, 7.789, 18.635], [3.427, 1.533, 22.409], [5.288, 7.361, 14.287], [0.002, 1.255, 20.278], [6.928, 0.163, 23.88], [9.915, 10.308, 13.072], [10.425, 6.781, 22.412], [3.417, 9.255, 19.981], [5.209, 6.418, 18.327], [8.712, 5.08, 19.768], [5.176, 7.896, 22.122], [10.12, 2.315, 16.39], [1.663, 10.351, 19.746], [6.848, 1.261, 20.306], [5.176, 9.369, 23.511], [8.687, 5.368, 21.926], [3.426, 0.164, 23.882], [8.673, 7.894, 22.124], [8.818, 6.881, 16.078], [3.397, 1.296, 19.968], [5.179, 3.589, 18.394], [6.922, 8.222, 23.939], [5.176, 2.647, 22.119], [6.928, 5.412, 23.881], [5.176, 4.119, 23.509], [1.725, 4.963, 19.842], [8.723, 6.394, 18.16], [10.429, 5.413, 23.886], [3.426, 5.414, 23.884], [3.427, 8.224, 23.936], [8.687, 0.116, 21.926], [1.679, 5.366, 21.927], [10.428, 0.162, 23.884], [0.051, 7.644, 18.685], [10.403, 3.952, 19.948], [8.677, 2.645, 22.124], [3.516, 6.524, 20.285], [0.001, 9.183, 20.08], [1.709, 8.893, 18.166], [1.676, 7.894, 22.125], [0.085, 7.56, 16.667], [3.489, 7.729, 18.539], [3.425, 6.784, 22.411], [6.924, 6.783, 22.412], [1.677, 9.369, 23.511], [1.105, 0.784, 18.006], [6.997, 6.529, 20.244], [3.595, 2.267, 16.698], [5.181, 0.12, 21.926], [10.428, 2.972, 23.933], [8.677, 9.368, 23.511], [6.925, 2.973, 23.935], [1.679, 2.644, 22.122], [1.679, 4.118, 23.511], [8.73, 10.277, 19.838], [3.429, 2.972, 23.936], [8.682, 3.702, 18.101], [5.2, 5.1, 19.828], [6.926, 1.535, 22.41], [10.363, 6.436, 20.3], [8.737, 8.871, 18.254], [8.68, 4.118, 23.51], [5.201, 10.373, 19.747], [6.964, 9.254, 20.085], [6.996, 2.487, 18.656], [10.428, 1.531, 22.409], [5.178, 5.369, 21.925], [1.807, 3.371, 18.414], [10.411, 3.019, 12.207], [7.02, 2.467, 16.564], [8.452, 2.28, 14.258], [5.428, 1.094, 18.095], [9.304, 8.595, 14.903], [4.288, 4.728, 13.823], [2.992, 8.461, 12.605], [3.669, 2.499, 12.842], [4.035, 9.12, 14.276], [5.272, 0.418, 14.905], [5.233, 1.795, 16.165], [8.661, 1.174, 18.45], [1.756, 6.368, 18.448], [5.894, 1.647, 12.958], [0.505, 9.918, 16.313], [3.542, 2.649, 18.578], [3.488, 3.982, 20.084], [5.245, 8.916, 18.343], [7.007, 4.004, 20.061], [8.851, 5.019, 15.498], [8.652, 3.204, 15.918], [0.561, 7.773, 12.958], [6.802, 7.328, 16.454], [9.295, 1.6, 12.821]]}, "structure_after_r2SCAN": {"cell_angstrom": [10.5, 10.5, 29.0], "elements": "O O O O O Si Si O Si Si Si Si O O O O O O Si O O O Si O Si Si O Si Si O O O O O O Si O O O O Si O O O O Si Si Si O O O Si Si Si O O O O O O O Si O O O Si O O Si Si O O Hf O O O Hf Hf O O O O Hf O O Hf O O Hf O Hf O O O Hf O O O O O Hf Hf O O O O O O O Hf O O O O O O O Hf Hf Hf Hf O O O O O Hf O O Hf Hf O O Hf Hf O O Hf Hf O Hf Hf O O O O O O O Ce O O Ce O Ti O O Ce Ce Ti O O O O Ti O O Ti", "tags": "000111011101001011000011101100111010001100010100101011000010011110001111122112112121112111222211122221122222211211121122211122222212112112111221111111111111111111111111", "positions_angstrom": [[0.65, 7.372, 8.515], [7.923, 1.244, 8.743], [8.606, 9.774, 5.73], [7.279, 6.565, 11.062], [3.417, 9.575, 10.075], [6.396, 6.697, 9.729], [7.054, 9.508, 6.173], [5.548, 8.078, 9.902], [8.188, 2.806, 9.067], [4.977, 9.47, 10.534], [3.577, 5.791, 7.105], [6.092, 6.569, 15.887], [9.646, 9.429, 8.038], [1.666, 3.479, 5.178], [9.311, 7.8, 10.179], [0.365, 2.667, 7.276], [8.091, 1.308, 12.031], [2.337, 6.547, 10.955], [6.63, 6.561, 6.908], [2.725, 1.775, 6.8], [2.504, 6.864, 6.506], [7.392, 6.573, 8.353], [10.247, 8.587, 13.316], [2.856, 9.584, 15.051], [5.706, 3.992, 10.61], [6.426, 0.661, 8.481], [5.696, 0.277, 9.846], [10.247, 4.019, 10.88], [10.016, 9.482, 6.47], [9.395, 3.806, 5.406], [9.526, 2.973, 9.881], [9.475, 5.327, 11.499], [5.679, 4.998, 15.823], [0.58, 0.2, 6.287], [7.063, 3.397, 10.035], [1.262, 1.297, 7.29], [8.175, 3.65, 7.719], [7.003, 2.709, 5.479], [5.84, 4.197, 12.201], [2.811, 4.037, 10.973], [0.353, 3.848, 6.13], [1.536, 0.612, 8.718], [5.041, 6.431, 7.197], [2.393, 1.264, 11.02], [3.737, 4.37, 6.36], [2.452, 6.959, 12.531], [5.783, 1.675, 5.788], [3.136, 2.977, 5.794], [4.729, 2.656, 10.455], [4.432, 2.27, 5.061], [9.006, 7.711, 12.703], [7.929, 3.869, 6.132], [2.257, 5.239, 10.016], [2.068, 10.46, 10.078], [6.676, 9.743, 7.746], [6.801, 7.912, 6.003], [5.627, 1.62, 7.423], [6.175, 0.134, 5.347], [5.332, 9.843, 12.091], [0.434, 5.36, 6.746], [0.163, 8.031, 6.053], [10.361, 8.573, 9.259], [0.815, 9.425, 10.294], [5.396, 5.384, 9.816], [2.953, 5.722, 13.468], [0.928, 6.899, 6.959], [2.892, 5.455, 8.537], [7.207, 5.324, 6.021], [3.33, 2.562, 11.349], [8.836, 6.815, 11.368], [0.753, 4.727, 9.825], [6.097, 2.682, 14.423], [11.331, 2.218, 18.355], [2.633, -0.136, 21.793], [11.377, 7.97, 23.803], [4.833, 7.534, 16.353], [7.833, 7.56, 18.515], [4.38, 1.281, 22.276], [5.937, 6.907, 14.246], [0.94, 1.012, 20.137], [7.881, -0.089, 23.748], [10.376, 10.162, 12.922], [11.378, 6.53, 22.28], [4.343, 9.025, 19.878], [6.14, 6.188, 18.192], [9.628, 4.846, 19.647], [6.128, 7.644, 21.989], [11.088, 2.23, 16.286], [2.583, 10.11, 19.63], [7.807, 1.005, 20.153], [6.129, 9.117, 23.378], [9.64, 5.116, 21.794], [4.379, -0.088, 23.749], [9.626, 7.642, 21.992], [9.68, 6.7, 15.98], [4.335, 1.056, 19.834], [6.105, 3.35, 18.301], [7.875, 7.97, 23.806], [6.129, 2.395, 21.986], [7.881, 5.16, 23.748], [6.13, 3.867, 23.377], [2.645, 4.727, 19.718], [9.646, 6.179, 18.021], [11.382, 5.161, 23.753], [4.38, 5.162, 23.751], [4.38, 7.972, 23.804], [9.64, -0.136, 21.794], [2.632, 5.114, 21.794], [11.382, -0.09, 23.751], [0.986, 7.4, 18.556], [11.317, 3.715, 19.814], [9.63, 2.393, 21.991], [4.451, 6.271, 20.151], [0.918, 8.938, 19.935], [2.622, 8.662, 18.056], [2.629, 7.642, 21.993], [0.986, 7.385, 16.496], [4.396, 7.505, 18.462], [4.378, 6.532, 22.278], [7.877, 6.531, 22.28], [2.63, 9.117, 23.379], [2.003, 0.539, 17.869], [7.935, 6.282, 20.102], [4.516, 2.064, 16.595], [6.134, -0.132, 21.793], [11.381, 2.72, 23.8], [9.63, 9.116, 23.378], [7.878, 2.721, 23.802], [2.632, 2.393, 21.989], [2.632, 3.866, 23.378], [9.659, 10.06, 19.696], [4.382, 2.72, 23.803], [9.576, 3.489, 17.958], [6.138, 4.857, 19.705], [7.879, 1.283, 22.278], [11.305, 6.19, 20.158], [9.672, 8.657, 18.086], [9.633, 3.866, 23.378], [6.14, 10.136, 19.62], [7.91, 9.006, 19.949], [7.911, 2.245, 18.507], [11.381, 1.279, 22.277], [6.131, 5.117, 21.792], [2.735, 3.15, 18.296], [10.686, 2.986, 12.053], [7.855, 2.31, 16.406], [9.36, 2.065, 14.295], [6.368, 0.839, 17.945], [9.963, 8.524, 14.916], [4.675, 4.484, 14.031], [3.588, 8.094, 12.634], [3.852, 2.447, 12.876], [4.76, 8.76, 14.23], [5.963, 0.174, 14.735], [6.115, 1.538, 16.014], [9.605, 0.948, 18.278], [2.677, 6.133, 18.314], [6.098, 1.458, 12.714], [1.31, 9.687, 16.241], [4.47, 2.428, 18.491], [4.414, 3.74, 19.974], [6.166, 8.681, 18.23], [7.944, 3.748, 19.936], [9.747, 4.856, 15.379], [9.568, 3.071, 15.879], [1.05, 7.659, 12.986], [7.639, 7.056, 16.307], [9.754, 1.466, 12.72]]}, "run_times": ["melt and quench of 2 cells with the learned potential PET-MAD, 64 runs (168 atoms): 2,435 to 5,540 s each on 4 vCPUs (AMD EPYC, Intel Xeon).", "r²SCAN relaxation, 128 runs (168 atoms): 388 to 6,854 s each on 16 vCPUs (AMD EPYC, Intel Xeon).", "HSE06 single point, 3 runs (168 atoms): 588 to 840 s each on 16 vCPUs (AMD EPYC)."]}